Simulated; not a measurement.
{"formula": "Ta3WMo8", "space_group": "Immm", "property": "electric field gradients and quadrupole couplings", "method": {"name": "r²SCAN", "program": "dft", "known_error": "In our tests on 74 crystals, 83 quadrupole couplings of various elements lay typically 10% from the measured ones, and within 25% four times in five, though small ones can be far off."}, "notes": ["Spin–orbit coupling is left out, which can move the gradients at and beside Ta and W. In our tests it moved some heavy elements' by next to nothing, and Bi's in Bi₂Se₃ by over half."], "caution": "Some of these results are doubtful; see the notes after them.", "values": {"sites": null}, "structure": {"cell": {"a": 4.498, "b": 9.01, "c": 9.57}, "sites": [["Ta", "2a", 0, 0, 0], ["Ta", "4h", 0, 0.2501, 0.5], ["W", "2d", 0.5, 0, 0.5], ["Mo", "4i", 0, 0, 0.332], ["Mo", "4j", 0.5, 0, 0.1708], ["Mo", "8l", 0, 0.2519, 0.1696]], "relaxed_in": "r²SCAN", "starting_structure": "a guess, made by putting other elements into another crystal's structure, and relaxing or resizing it with learned potentials"}, "ground_state": {"method": "r²SCAN", "program": "dft", "energy_above_hull_meV_per_atom": 0, "magnetic_order": "none"}, "notes_on_the_results": {"notes": ["The gradients are for atoms at rest. Vzz is the tensor's principal value of largest size, in 10²¹ V/m², and η its asymmetry. C_Q is the size of eQVzz/h, for ⁹⁵Mo, which has spin 5/2 and Q = −22 mb (Stone, IAEA, INDC(NDS)-0833, 2021). A site's number counts its element's sites in the structure's order. None is given as a value, since a gradient at Mo didn't settle.", "At Mo1, Vzz = +1.24 along b and η = 0.41, so ⁹⁵Mo has C_Q = 0.658 MHz and its highest NQR line at 0.191 MHz. A coarser mesh of k-points changes it by 14%.", "The gradient at Mo2 didn't settle, since its Vzz of about −0.21 changes by 0.17 on a coarser mesh of k-points.", "At Mo3, Vzz = −0.84 along its bonds to Mo and W and η = 0.33, so ⁹⁵Mo has C_Q = 0.448 MHz and its highest NQR line at 0.132 MHz. A coarser mesh of k-points changes it by 11%.", "By Löwdin's projections, Mo1's d orbitals hold 5.29 electrons, and dxy + dx²−y² − (dxz + dyz)/2 − dz² is −0.04, with z along the axis of Vzz; Mo3's d orbitals hold 5.30 electrons, and dxy + dx²−y² − (dxz + dyz)/2 − dz² is +0.04, with z along the axis of Vzz. These counts move charge from anions to cations, so they compare only between sites with like neighbours, and to about 0.03 electron. A positive imbalance makes Vzz more positive, but uneven p orbitals, which aren't counted, often outweigh it.", "Vzz at other sites: Ta1 +2.98, Ta2 +0.05, W +0.69. Vzz at Ta2 and W is unsure, since it changes much with the k-points.", "At another element's site that isn't called unsure, a coarser mesh of k-points may change the gradient by up to a quarter, or by 0.04 × 10²¹ V/m² where it is small."]}, "run_times": {"this_property": ["r²SCAN single point with electric field gradients, 2 runs (12 atoms): 9 s (540 k-points) and 12 s (1,029 k-points) on 16 vCPUs (AMD EPYC).", "r²SCAN single point (12 atoms, 540 k-points): 14 s on 16 vCPUs (AMD EPYC).", "Together these used 9.3 vCPU-minutes."]}}